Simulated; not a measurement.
{"formula": "Ti4CuSnN2", "space_group": "P-6m2", "property": "relaxed structure and formation energy", "method": {"name": "r²SCAN", "program": "dft", "known_error": "On compounds other than oxides and halides in our tests, it missed measured formation enthalpies by 0.06 eV per atom and volumes by 1.6% on average. Its competing phases and elements may have used any of our builds. Put on one zero, their energies agreed within 0.13 meV per atom in nine of ten, but about one magnetic run in fifty ended in another state."}, "notes": ["A learned potential took the relaxation's first steps, and DFT finished it. No distortion of lower symmetry was looked for, except any that an order of spins or orbitals brings, so the crystal may be unstable against one.", "The values with spin–orbit coupling rest on a further run, with no atom moved. All the others leave it out.", "The hull is built from a list of measured and predicted phases of these elements, in the same method. Most of those were relaxed by a learned potential and then loosely by DFT, which in a few left the potential's cell as it was.", "In our tests the cohesive energies of 22 transition metals missed by 0.4 eV per atom on average, and a compound carries its elements' errors in proportion.", "The states at the Fermi level are averaged over about 0.1 eV.", "A label such as Ti1 counts that element's sites, in the structure's order.", "Our list of phases has no other structure of this formula, so none was compared."], "values": {"formation_energy_eV_per_atom": -1.069, "energy_above_hull_meV_per_atom": 96, "cohesive_energy_eV_per_atom": 5.5, "band_gap_eV": 0.0, "states_at_fermi_level_per_eV_per_atom": 0.35, "unenhanced_sommerfeld_coefficient_mJ_per_K2_per_mol_of_atoms": 0.84, "density_g_per_cm3": 6.28, "volume_Å3_per_atom": 13.28, "magnetic_order": "none", "formation_energy_with_spin_orbit_eV_per_atom": -1.069, "band_gap_with_spin_orbit_eV": 0.0, "states_at_fermi_level_with_spin_orbit_per_eV_per_atom": 0.35, "dimensions_of_bonding": 3, "is_polar": false, "nearest_neighbours_Å": {"Ti–N": 2.09, "Ti–Cu": 2.68, "Ti–Sn": 2.91}, "neighbours": {"Ti1": "3 N at 2.11 Å, 9 Ti (3 at 2.89 and 6 at 3.04 Å) and 3 Sn at 2.91 Å", "Ti2": "3 N at 2.09 Å, 3 Cu at 2.68 Å and 9 Ti (3 at 2.89 and 6 at 3.04 Å)", "Cu": "6 Ti at 2.68 Å and 6 Cu at 3.04 Å [anticuboctahedron]", "Sn": "6 Ti at 2.91 Å and 6 Sn at 3.04 Å [anticuboctahedron]", "N": "6 Ti (3 at 2.09 and 3 at 2.11 Å) [NTi₆ octahedron, angles 87 to 94°]"}, "lowest_mixture_of_other_formulas": [{"formula": "Ti3SnN", "space_group": "Cmcm", "share_of_atoms": 0.515, "formation_energy_eV_per_atom": -1.076, "structure_is_from": "OQMD"}, {"formula": "Ti6N5", "space_group": "C2/m", "share_of_atoms": 0.324, "formation_energy_eV_per_atom": -1.854, "structure_is_from": "Alexandria"}, {"formula": "Cu", "share_of_atoms": 0.125}, {"formula": "Ti2Sn3", "space_group": "Cmce", "share_of_atoms": 0.037, "formation_energy_eV_per_atom": -0.303, "structure_is_from": "the Materials Project"}], "energy_above_that_mixture_meV_per_atom": 96}, "structure": {"cell": {"a": 3.041, "c": 13.272}, "sites": [["Ti", "2g", 0, 0, 0.3253], ["Ti", "2h", "1/3", "2/3", 0.1528], ["Cu", "1a", 0, 0, 0], ["Sn", "1d", "1/3", "2/3", 0.5], ["N", "2i", "2/3", "1/3", 0.2376]], "relaxed_in": "r²SCAN", "before_relaxation": {"source": "a calculated one from the Open Quantum Materials Database", "space_group": "P-6m2", "cell": {"a": 3.048, "c": 13.31}, "sites": [["Ti", "2g", 0, 0, 0.3257], ["Ti", "2h", "1/3", "2/3", 0.1529], ["Cu", "1a", 0, 0, 0], ["Sn", "1d", "1/3", "2/3", 0.5], ["N", "2i", "2/3", "1/3", 0.238]]}}, "notes_on_the_results": {"notes": ["Through its 3 N, each Ti shares edges with 3 Ti, and corners with 9 Ti (Ti–N–Ti 92 to 179°). That count leaves out Cu and Sn.", "The formation energy is relative to ω-Ti (lower in r²SCAN than its usual form), fcc Cu, grey Sn and N₂ molecules.", "No lower state came from starting with parallel spins."]}, "run_times": {"relaxation_and_ground_state": ["The learned potential PET-MAD, first guess at the structure, which DFT may not use (8 atoms): 13 s on 4 vCPUs (AMD EPYC).", "r²SCAN single point, 5 runs (8 atoms): from 10 s (432 k-points, light settings) to 30 s (1,024 k-points) on 4 vCPUs (Intel Xeon), summing to 96 s.", "r²SCAN relaxation (8 atoms, 432 k-points, 8 steps): 37 s on 4 vCPUs (Intel Xeon).", "r²SCAN relaxation (8 atoms, 1,024 k-points, 4 steps): 13 s on 16 vCPUs (Intel Xeon).", "r²SCAN single point with band energies (8 atoms, 507 k-points, bands at 174 k-points): 38 s on 4 vCPUs (Intel Xeon).", "r²SCAN single point with density of states (8 atoms, 300 k-points, 2,400-point k-mesh for the density of states): 24 s on 4 vCPUs (Intel Xeon).", "r²SCAN+SOC single point with density of states (8 atoms, 300 k-points, 2,400-point k-mesh for the density of states): 29 s on 16 vCPUs (Intel Xeon).", "Together these used 25 vCPU-minutes."]}}